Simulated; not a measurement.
{"series": "Fluorite oxides with 3 Ca on cation sites and 3 anion vacancies, in a cell of 32 formula units, stress-free", "what_changes": "the host", "about": "These values are gathered from the members' own records, and the series may have further members that aren't given here. A pair of members is compared in the methods that have both. The methods disagree on it if two put it in opposite orders, each by more than any stated margin, and it's otherwise too close to tell if one is within that margin. Signs are counted likewise. A percentage is null where the mean size is within the margin. Agreement between methods doesn't show that they're right.", "quantities": [{"quantity": "the monoclinic (P2₁/c) phase's energy over the polar phase's, in meV per formula unit"}, {"quantity": "the tetragonal (P4₂/nmc) phase's energy over the polar phase's, in meV per formula unit"}, {"quantity": "the polar phase's gap, in eV", "methods_and_checks": ["DFT, from structures that the learned potential PET-MAD proposed. Each semilocal functional has its own relaxations, and any other method is a single point on those of r²SCAN+rVV10. The gap counts a defect's level. The nearest checks against measurements follow. The HSE06 gap, against a film of Hf0.5Zr0.5O2: 6% too high on 1 value (mark 10%). This met our marks."], "members": [{"member": "Hf0.5Zr0.5O2", "note": "The polar phase isn't kept in LDA. Its own record lists a doubt. Of two searches for the stress-free polar phase, before any neutral vacancy was added, the less distorted cell was kept, which lay 24% of the way to another phase or variant. The other, at 41%, was 36 meV per formula unit lower in r²SCAN+rVV10."}, {"member": "HfO2", "note": "The polar phase isn't kept in LDA. Its own record lists a doubt. The cell that is listed as the polar phase is strongly distorted, and lies 32% of the way to the tetragonal phase. Of two searches for the stress-free polar phase, before any neutral vacancy was added, the less distorted cell was kept, which lay 32% of the way to another phase or variant. The other, at 37%, was 10 meV per formula unit lower in r²SCAN+rVV10."}, {"member": "ZrO2", "note": "The polar phase isn't kept in r²SCAN. Its own record lists a doubt. The cell that is listed as the polar phase is strongly distorted, and lies 28% of the way to the tetragonal phase.", "LDA": 3.48}], "agreement": {"margin": 0.03, "all methods": {"on_each_member's_sign": {"agree": 3, "disagree": 0}, "on_each_pair's_order": {"agree": 3, "disagree": 0}}}}, {"quantity": "the barrier to uniform reversal across the cation planes, in meV per formula unit"}, {"quantity": "the barrier on the lowest free path found, in meV per formula unit"}, {"quantity": "the polarisation that reverses across the cation planes, in μC/cm²", "methods_and_checks": ["DFT, from structures that the learned potential PET-MAD proposed. Each semilocal functional has its own relaxations, and any other method is a single point on those of r²SCAN+rVV10. The nearest checks against measurements follow, for r²SCAN+rVV10. The polarisation by the tetragonal route, against spontaneous ones inferred from Y-doped HfO2 films: 12% off on 3 values (mark 20%). This met our marks. That polarisation, against √3 times the remanent one of (111) HfO2 films with Ce, Y or Zr: 2.1 times as large on 5 values (mark 20%); the changes are 46% off; 2 of 2 go the right way. This missed our marks. A remanent value counts only the part of a film that is polar and switches."], "members": [{"member": "Hf0.5Zr0.5O2", "note": "The polar phase isn't kept in LDA. Its own record lists a doubt. Of two searches for the stress-free polar phase, before any neutral vacancy was added, the less distorted cell was kept, which lay 24% of the way to another phase or variant. The other, at 41%, was 36 meV per formula unit lower in r²SCAN+rVV10."}, {"member": "HfO2", "note": "No value, as the reversed state relaxed to a structure nearer to the tetragonal phase."}, {"member": "ZrO2", "note": "The polar phase isn't kept in r²SCAN. Its own record lists a doubt. The cell that is listed as the polar phase is strongly distorted, and lies 28% of the way to the tetragonal phase. In LDA, the reversed state of the route across the cation planes relaxed to a structure nearer to the tetragonal phase. On the route across the cation planes, in r²SCAN+rVV10 and PBEsol, an atom ends on another site than its own, as when it fills a vacancy. That hop is part of the route's energies and of the charge that it moves."}]}]}